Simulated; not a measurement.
{"material": "Sc₅Pb₃ on Ge(001)", "family": "metallic compounds on silicon and germanium", "design": {"semiconductor": "Ge", "face": "(001)", "contact": "Sc5Pb3"}, "name": "Sc₅Pb₃ on Ge(001)", "semiconductor": "Ge", "semiconductor_face": "(001)", "contact": "Sc5Pb3", "contact_structure": "relaxed from COD 2310215", "contact_space_group": "P6_3/mcm", "spin": "none, so any magnetic order is left out", "terminating_element": null, "segregated_element": null, "method": "Periodic cells of alternating semiconductor and contact, each with two interfaces and its own orientation of the contact, which takes the strain. The learned potential PET-MAD chose each cell's endings and arrangement. Our DFT code then relaxed all but the semiconductor's middle in r²SCAN (PAW, 480 eV). A barrier joins r²SCAN's Fermi level to the bulk's HSE06 band edges through the electrostatic potential in that middle, with spin–orbit coupling in the valence edge. It and the interface energy are means of the cell's two interfaces. The interface energy is against the bulk semiconductor and the strained contact, whose strain energy is the learned potential's, at the chemical potentials given, and against the pure element for any added atoms. A relaxation has settled once its forces are under 0.12 eV/Å and the next step promises under 0.03 eV, or once they are under 0.35 eV/Å and two steps have gained under 0.03 eV.", "check_against_measurements": {"summary": "This method failed its comparison with measurements on such contacts. Against published barriers of 12 compound contacts on Si and Ge, half of them sputtered nitrides and most with one reading, it was 0.30 eV off (root mean square). The difference between two contacts was 0.36 eV off, which is worse than the 0.26 eV of predicting none, and had the right sign in only 7 of 18 pairs that differ by 0.2 eV or more. Three of the nitrides, including the worst miss, had an amorphous layer at the interface, which the calculation lacks, but it fails without them too. SiGe and interface energies are unchecked. So these values are this method's, and aren't known to be a real contact's.", "properties": {}}, "known_limit": "In the comparison with measurements, six of the seven contacts on Ge whose electron barriers were calculated under 0.35 eV measure 0.49 to 0.60 eV. So a low calculated electron barrier on Ge, or a high one for holes, is probably not a real contact's.", "notes": ["every interface is clean and at 0 K; the search lets the outer 3 to 4 Å of each crystal mix, which for a reactive metal can take up most or all of the contact, as that may be only 11 Å thick", "the search is short and can miss the lowest arrangement, and the barriers have no image lowering or band bending", "the k-mesh is shifted to leave out the zone's centre, so states at a band's very edge aren't sampled; a negative barrier means that the Fermi level lies in the band, and its size is rough", "VASP supplied the band edges' small steps from the k-mesh to the true extrema, and the spin–orbit shift"], "caution": "Some of these results are doubtful; see the notes after them.", "electron_barrier_eV": 0.23, "hole_barrier_eV": 0.43, "hse06_band_gap_eV": 0.65, "interface_energy_J_per_m2": -0.61, "values_are": "means over the cells", "cells_without_a_result": 0, "barrier_standard_error_eV": 0.14, "barrier_standard_error_is": "from the 0.14 eV by which such a contact's cells usually scatter", "chemical_potentials_against_the_elements_eV": {"Ge": 0.0, "Sc": -0.5, "Pb": -0.83}, "cells": [{"contact_face": "(10-10)", "contact_strains_percent": [-2.7, -5.7], "area_angstrom2": 96.6, "formula": "Ge109Pb16Sc42", "electron_barrier_eV": 0.23, "hole_barrier_eV": 0.43, "interface_energy_J_per_m2": -0.61, "rough_electron_barriers_at_the_semiconductors_upper_and_lower_faces_from_the_field_in_its_middle_eV": [0.29, 0.16], "k_mesh": [4, 2, 1], "largest_force_eV_per_angstrom": 0.064, "relaxation_settled": true, "thickest_mixed_layer_angstrom": 4.6, "contact_atoms": 58, "contact_atoms_over_3.6_angstrom_from_the_semiconductors": 24, "structure_from_the_learned_potential": {"lattice_angstrom": [[8.027, 0.0, 0.0], [0.0, 12.04, 0.0], [-0.739, -2.902, 38.655]], "species": ["Pb", "Pb", "Sc", "Sc", "Ge", "Sc", "Sc", "Pb", "Pb", "Ge", "Sc", "Sc", "Sc", "Ge", "Sc", "Sc", "Ge", "Sc", "Ge", "Sc", "Ge", "Ge", "Ge", "Ge", "Ge", "Ge", "Sc", "Ge", "Ge", "Ge", "Ge", "Ge", "Ge", "Ge", "Ge", "Ge", "Ge", "Ge", "Ge", "Ge", "Ge", "Ge", "Ge", "Ge", "Ge", "Ge", "Ge", "Ge", "Ge", "Ge", "Ge", "Ge", "Ge", "Ge", "Ge", "Ge", "Ge", "Ge", "Ge", "Ge", "Ge", "Ge", "Ge", "Ge", "Ge", "Ge", "Ge", "Ge", "Ge", "Ge", "Ge", "Ge", "Ge", "Ge", "Ge", "Ge", "Ge", "Ge", "Ge", "Ge", "Ge", "Ge", "Ge", "Ge", "Ge", "Ge", "Ge", "Ge", "Ge", "Ge", "Ge", "Ge", "Ge", "Ge", "Ge", "Ge", "Ge", "Ge", "Ge", "Ge", "Ge", "Ge", "Ge", "Ge", "Ge", "Ge", "Ge", "Ge", "Ge", "Ge", "Ge", "Ge", "Ge", "Ge", "Ge", "Ge", "Sc", "Sc", "Ge", "Ge", "Ge", "Ge", "Ge", "Sc", "Ge", "Ge", "Sc", "Ge", "Sc", "Ge", "Sc", "Sc", "Sc", "Sc", "Sc", "Pb", "Pb", "Sc", "Pb", "Sc", "Pb", "Sc", "Sc", "Sc", "Sc", "Sc", "Sc", "Sc", "Sc", "Sc", "Sc", "Pb", "Pb", "Pb", "Pb", "Pb", "Pb", "Pb", "Pb", "Sc", "Sc", "Sc", "Sc", "Sc", "Sc", "Sc", "Sc"], "cartesian_positions_angstrom": [[1.165, 2.688, -16.192], [2.722, 5.651, -16.153], [4.127, 2.432, -16.121], [7.802, 5.955, -16.071], [6.006, 4.151, -16.069], [7.881, 11.932, -15.891], [4.041, 8.418, -15.875], [1.024, 8.795, -15.843], [2.927, 11.671, -15.836], [5.836, 10.31, -15.708], [7.209, 2.859, -14.056], [4.748, 5.466, -14.072], [6.811, 8.556, -13.864], [1.733, 4.311, -13.713], [5.101, 12.001, -13.651], [2.074, 1.556, -13.447], [4.585, 2.744, -13.437], [1.783, 6.995, -13.389], [7.375, 5.646, -13.337], [2.007, 10.231, -13.262], [7.819, 0.055, -13.094], [4.199, 8.139, -13.019], [4.222, 10.254, -11.582], [7.929, 2.051, -11.522], [0.045, 9.324, -11.486], [3.973, 6.033, -11.518], [5.952, 4.093, -11.433], [4.057, 1.424, -11.371], [7.93, 6.717, -11.147], [2.102, 9.975, -10.12], [1.952, 1.958, -10.112], [6.122, 9.996, -10.022], [2.029, 6.076, -10.015], [6.023, 1.842, -9.881], [5.881, 6.253, -9.803], [2.016, 3.992, -8.67], [1.959, 11.995, -8.654], [2.097, 8.052, -8.552], [6.02, 4.027, -8.502], [6.071, 11.925, -8.472], [5.977, 8.173, -8.375], [3.971, 12.022, -7.168], [0.049, 4.014, -7.146], [3.976, 4.011, -7.139], [0.06, 8.048, -7.121], [0.049, 12.021, -7.088], [3.986, 8.061, -7.005], [4.004, 1.994, -5.711], [4.006, 6.004, -5.672], [3.997, 10.078, -5.653], [0.01, 2.013, -5.691], [0.014, 6.026, -5.7], [0.018, 10.025, -5.665], [6.02, 10.033, -4.257], [6.02, 2.007, -4.257], [6.02, 6.02, -4.257], [2.007, 10.033, -4.257], [2.007, 2.007, -4.257], [2.007, 6.02, -4.257], [6.02, 12.04, -2.838], [6.02, 4.013, -2.838], [6.02, 8.027, -2.838], [2.007, 12.04, -2.838], [2.007, 4.013, -2.838], [2.007, 8.027, -2.838], [0.0, 8.027, -1.419], [0.0, 0.0, -1.419], [0.0, 4.013, -1.419], [4.013, 8.027, -1.419], [4.013, 0.0, -1.419], [4.013, 4.013, -1.419], [0.0, 10.033, 0.0], [0.0, 2.007, 0.0], [0.0, 6.02, 0.0], [4.013, 10.033, 0.0], [4.013, 2.007, 0.0], [4.013, 6.02, 0.0], [2.007, 6.02, 1.419], [2.007, 10.033, 1.419], [2.007, 2.007, 1.419], [6.02, 6.02, 1.419], [6.02, 10.033, 1.419], [6.02, 2.007, 1.419], [2.007, 8.027, 2.838], [2.007, 12.04, 2.838], [2.007, 4.013, 2.838], [6.02, 8.027, 2.838], [6.02, 12.04, 2.838], [6.02, 4.013, 2.838], [4.013, 4.013, 4.257], [4.013, 8.027, 4.257], [4.013, 0.0, 4.257], [8.027, 4.013, 4.257], [8.027, 8.027, 4.257], [8.027, 0.0, 4.257], [4.16, 6.01, 5.728], [4.07, 10.043, 5.681], [3.923, 2.011, 5.658], [8.094, 6.016, 5.698], [7.998, 10.056, 5.684], [7.899, 1.982, 5.673], [2.018, 10.226, 7.031], [1.883, 2.122, 7.059], [2.112, 6.075, 7.098], [5.877, 1.87, 7.096], [6.036, 9.949, 7.177], [6.176, 5.93, 7.252], [2.011, 8.197, 8.348], [1.98, 4.069, 8.551], [6.036, 3.798, 8.571], [5.701, 11.935, 8.616], [6.188, 7.976, 8.671], [1.898, 0.226, 8.583], [3.985, 3.714, 9.894], [4.033, 8.27, 9.921], [7.708, 0.495, 9.911], [1.581, 10.128, 10.271], [0.937, 6.994, 10.439], [3.752, 12.011, 10.28], [7.07, 2.81, 10.604], [7.082, 8.982, 10.803], [1.03, 4.236, 10.888], [3.583, 5.981, 10.933], [5.0, 10.272, 12.055], [7.64, 11.592, 12.214], [2.835, 2.817, 12.325], [5.274, 1.321, 12.205], [2.715, 8.68, 12.381], [5.22, 4.332, 12.404], [7.566, 5.811, 12.487], [5.327, 7.356, 12.457], [2.2, 11.918, 13.037], [0.284, 2.797, 13.187], [0.254, 8.732, 13.24], [2.131, 5.754, 13.285], [4.441, 11.82, 14.84], [6.021, 2.754, 14.928], [7.447, 11.819, 14.9], [6.004, 8.867, 14.967], [3.029, 2.807, 14.979], [4.42, 5.83, 15.018], [3.027, 8.805, 15.023], [7.414, 5.776, 15.12], [0.195, 2.795, 16.754], [0.19, 8.828, 16.793], [2.218, 5.803, 16.84], [2.236, 11.815, 16.679], [5.229, 4.305, 17.466], [5.216, 10.322, 17.448], [5.225, 7.317, 17.549], [5.217, 1.288, 17.46], [7.686, 5.837, 18.045], [7.71, 11.813, 17.864], [2.752, 2.818, 17.924], [2.748, 8.793, 17.971], [6.783, 2.835, 19.543], [6.81, 8.844, 19.637], [3.647, 5.776, 19.649], [3.66, 11.807, 19.51], [1.217, 7.317, 20.225], [1.209, 1.291, 19.962], [1.166, 4.331, 20.131], [1.261, 10.294, 20.086], [4.192, 2.76, 20.672], [4.211, 8.744, 20.712], [6.197, 5.918, 20.843], [6.272, 11.858, 20.588]]}, "structure_relaxed_in_r2scan": {"lattice_angstrom": [[8.027, 0.0, 0.0], [0.0, 12.04, 0.0], [-0.732, -2.9, 38.636]], "species": ["Pb", "Pb", "Sc", "Sc", "Ge", "Sc", "Sc", "Pb", "Pb", "Ge", "Sc", "Sc", "Sc", "Ge", "Sc", "Sc", "Ge", "Sc", "Ge", "Sc", "Ge", "Ge", "Ge", "Ge", "Ge", "Ge", "Sc", "Ge", "Ge", "Ge", "Ge", "Ge", "Ge", "Ge", "Ge", "Ge", "Ge", "Ge", "Ge", "Ge", "Ge", "Ge", "Ge", "Ge", "Ge", "Ge", "Ge", "Ge", "Ge", "Ge", "Ge", "Ge", "Ge", "Ge", "Ge", "Ge", "Ge", "Ge", "Ge", "Ge", "Ge", "Ge", "Ge", "Ge", "Ge", "Ge", "Ge", "Ge", "Ge", "Ge", "Ge", "Ge", "Ge", "Ge", "Ge", "Ge", "Ge", "Ge", "Ge", "Ge", "Ge", "Ge", "Ge", "Ge", "Ge", "Ge", "Ge", "Ge", "Ge", "Ge", "Ge", "Ge", "Ge", "Ge", "Ge", "Ge", "Ge", "Ge", "Ge", "Ge", "Ge", "Ge", "Ge", "Ge", "Ge", "Ge", "Ge", "Ge", "Ge", "Ge", "Ge", "Ge", "Ge", "Ge", "Ge", "Ge", "Sc", "Sc", "Ge", "Ge", "Ge", "Ge", "Ge", "Sc", "Ge", "Ge", "Sc", "Ge", "Sc", "Ge", "Sc", "Sc", "Sc", "Sc", "Sc", "Pb", "Pb", "Sc", "Pb", "Sc", "Pb", "Sc", "Sc", "Sc", "Sc", "Sc", "Sc", "Sc", "Sc", "Sc", "Sc", "Pb", "Pb", "Pb", "Pb", "Pb", "Pb", "Pb", "Pb", "Sc", "Sc", "Sc", "Sc", "Sc", "Sc", "Sc", "Sc"], "cartesian_positions_angstrom": [[1.176, 2.645, -16.167], [2.68, 5.665, -16.12], [4.118, 2.47, -16.122], [7.773, 5.971, -16.105], [6.017, 4.147, -16.049], [7.86, 11.912, -15.892], [4.045, 8.416, -15.922], [1.013, 8.787, -15.824], [2.933, 11.694, -15.81], [5.796, 10.326, -15.689], [7.22, 2.841, -14.071], [4.749, 5.496, -14.108], [6.769, 8.515, -13.908], [1.831, 4.28, -13.562], [5.117, 12.023, -13.636], [2.104, 1.53, -13.44], [4.567, 2.776, -13.439], [1.729, 6.994, -13.41], [7.369, 5.622, -13.362], [1.959, 10.215, -13.276], [7.827, 0.065, -13.086], [4.152, 8.13, -13.033], [4.188, 10.244, -11.592], [7.954, 2.073, -11.538], [0.033, 9.254, -11.489], [3.982, 6.029, -11.544], [5.954, 4.084, -11.468], [4.096, 1.469, -11.339], [7.916, 6.663, -11.127], [2.082, 9.99, -10.128], [1.974, 1.974, -10.097], [6.115, 9.993, -10.036], [2.034, 6.066, -10.007], [6.047, 1.877, -9.847], [5.874, 6.196, -9.76], [2.007, 3.992, -8.646], [1.954, 12.004, -8.648], [2.089, 8.062, -8.57], [6.015, 4.022, -8.466], [6.065, 11.928, -8.473], [5.983, 8.161, -8.387], [3.966, 12.017, -7.17], [0.044, 4.017, -7.131], [3.968, 4.008, -7.126], [0.062, 8.052, -7.128], [0.046, 12.023, -7.084], [3.981, 8.055, -7.021], [4.003, 1.986, -5.708], [4.005, 6.004, -5.676], [3.998, 10.071, -5.66], [0.009, 2.013, -5.691], [0.015, 6.032, -5.701], [0.015, 10.025, -5.668], [6.02, 10.033, -4.257], [6.02, 2.007, -4.257], [6.02, 6.02, -4.257], [2.007, 10.033, -4.257], [2.007, 2.007, -4.257], [2.007, 6.02, -4.257], [6.02, 12.04, -2.838], [6.02, 4.013, -2.838], [6.02, 8.027, -2.838], [2.007, 12.04, -2.838], [2.007, 4.013, -2.838], [2.007, 8.027, -2.838], [0.0, 8.027, -1.419], [0.0, 0.0, -1.419], [0.0, 4.013, -1.419], [4.013, 8.027, -1.419], [4.013, 0.0, -1.419], [4.013, 4.013, -1.419], [0.0, 10.033, 0.0], [0.0, 2.007, 0.0], [0.0, 6.02, 0.0], [4.013, 10.033, 0.0], [4.013, 2.007, 0.0], [4.013, 6.02, 0.0], [2.007, 6.02, 1.419], [2.007, 10.033, 1.419], [2.007, 2.007, 1.419], [6.02, 6.02, 1.419], [6.02, 10.033, 1.419], [6.02, 2.007, 1.419], [2.007, 8.027, 2.838], [2.007, 12.04, 2.838], [2.007, 4.013, 2.838], [6.02, 8.027, 2.838], [6.02, 12.04, 2.838], [6.02, 4.013, 2.838], [4.013, 4.013, 4.257], [4.013, 8.027, 4.257], [4.013, 0.0, 4.257], [8.027, 4.013, 4.257], [8.027, 8.027, 4.257], [8.027, 0.0, 4.257], [4.146, 6.008, 5.722], [4.068, 10.042, 5.688], [3.932, 2.016, 5.666], [8.086, 6.015, 5.685], [8.003, 10.057, 5.678], [7.908, 1.983, 5.672], [2.013, 10.221, 7.042], [1.885, 2.131, 7.068], [2.094, 6.099, 7.087], [5.892, 1.855, 7.1], [6.044, 9.934, 7.163], [6.173, 5.932, 7.23], [2.014, 8.193, 8.375], [2.002, 4.106, 8.56], [6.041, 3.795, 8.554], [5.755, 11.913, 8.617], [6.205, 7.964, 8.654], [1.919, 0.23, 8.589], [4.013, 3.766, 9.894], [4.073, 8.256, 9.902], [7.74, 0.503, 9.928], [1.638, 10.11, 10.281], [0.842, 7.003, 10.444], [3.785, 12.035, 10.274], [7.067, 2.803, 10.597], [7.066, 9.081, 10.785], [1.057, 4.197, 10.898], [3.553, 6.009, 10.936], [4.949, 10.258, 12.053], [7.621, 11.538, 12.189], [2.827, 2.812, 12.35], [5.287, 1.328, 12.183], [2.701, 8.628, 12.38], [5.171, 4.337, 12.453], [7.54, 5.735, 12.464], [5.358, 7.362, 12.43], [2.191, 11.966, 13.032], [0.277, 2.845, 13.208], [0.247, 8.67, 13.218], [2.137, 5.757, 13.275], [4.43, 11.821, 14.821], [6.026, 2.758, 14.936], [7.444, 11.838, 14.899], [5.998, 8.861, 14.952], [3.016, 2.821, 14.981], [4.416, 5.85, 15.018], [3.008, 8.815, 15.003], [7.416, 5.779, 15.108], [0.191, 2.802, 16.759], [0.166, 8.814, 16.787], [2.204, 5.811, 16.823], [2.232, 11.817, 16.669], [5.222, 4.307, 17.451], [5.219, 10.315, 17.427], [5.212, 7.318, 17.549], [5.206, 1.284, 17.446], [7.68, 5.836, 18.046], [7.708, 11.8, 17.874], [2.745, 2.833, 17.942], [2.731, 8.796, 17.961], [6.764, 2.807, 19.537], [6.797, 8.839, 19.647], [3.642, 5.778, 19.64], [3.667, 11.823, 19.518], [1.207, 7.319, 20.24], [1.203, 1.282, 19.964], [1.149, 4.33, 20.137], [1.266, 10.289, 20.092], [4.18, 2.76, 20.69], [4.198, 8.754, 20.691], [6.193, 5.91, 20.833], [6.275, 11.856, 20.597]]}}], "notes_on_the_results": {"notes": ["the chemical potentials given are in the middle of the range that the two crystals allow; the search could add or remove atoms at those, as if from a reservoir, and the interface energy includes what that gained; had the two crystals been their only source, with pure elements left over, the same cells would give about 0.0 J/m², or less if those elements reacted in turn", "at electron barriers under 0.28 eV the Fermi level is inside r²SCAN's own conduction band, whose electrons may hold the barrier up", "in its cell the two crystals have mixed, so the interface isn't abrupt: the barrier there is that of the mixed layer found, and not of the contact's own crystal and face, and the interface energy includes the heat of that reaction, as far as this thin cell and short search let it go"]}, "run_times": ["structure search with the learned potential PET-MAD (167 atoms): 608 s on 16 vCPUs (AMD EPYC).", "r²SCAN relaxation in our DFT code (167 atoms): 282 s on 16 vCPUs (Intel Xeon).", "r²SCAN single point in our DFT code (167 atoms): 188 s on 60 vCPUs (AMD EPYC)."]}